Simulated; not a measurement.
{"formula": "C8H24As6BiN2RbS12", "space_group": "R-3", "property": "spin–orbit splittings at the band edges", "method": {"name": "r²SCAN with spin–orbit coupling", "program": "dft", "known_error": "In our tests on 11 semiconductors with no atom heavier than tellurium, r²SCAN's split-off energies were typically 5% under the measured ones (in Carrier and Wei, arXiv:cond-mat/0403409), while its gaps are usually too narrow, and its spin splittings have had only one test against measurement (Sakano et al., arXiv:1205.3005)."}, "notes": ["The bands, and so the gap, were made self-consistent with spin–orbit coupling, with no atom moved.", "The crystal has an inversion, which with time reversal keeps every level twofold, so no band's spins are split.", "Coordinates of k are in the reciprocal axes of the conventional cell.", "The remaining notes are on the crystal's structure and ground state.", "Without spin–orbit coupling, the gap in r²SCAN+rVV10 of a compound of Pb, Bi or Po can be far wider than the real one, as it is in PbTe and Bi₂Te₃.", "With spin–orbit coupling a gap in r²SCAN+rVV10 is usually too narrow, so it needn't be nearer the real one than the gap without."], "structure": {"cell": {"a": 9.759, "c": 27.915}, "sites": [["Rb", "3a", 0, 0, 0], ["Bi", "3b", 0, 0, 0.5], ["C", "6c", 0, 0, 0.2565], ["C", "18f", 0.0317, 0.1574, 0.672], ["As", "18f", 0.0467, 0.2174, 0.1395], ["N", "6c", 0, 0, 0.3101], ["H", "18f", 0.0212, 0.1149, 0.2442], ["H", "18f", 0.021, 0.153, 0.6332], ["H", "18f", 0.0522, 0.8154, 0.3108], ["H", "18f", 0.088, 0.5725, 0.3495], ["S", "18f", 0.0202, 0.2462, 0.4412], ["S", "18f", 0.048, 0.2308, 0.903]], "relaxed_in": "r²SCAN+rVV10", "starting_structure": "a calculated one from the Materials Project"}, "values": {"r²SCAN_gap_without_the_coupling_eV": 2.3, "r²SCAN_gap_with_the_coupling_eV": 2.08, "valence_top_at": "zone-boundary point k = (0, 0.5, 1)", "conduction_bottom_at": "zone-boundary point k = (0, 0, 1.5)", "valence_spin_splitting_meV": 0, "valence_spin_splitting_coefficient_α_eV_Å": 0, "conduction_spin_splitting_meV": 0, "conduction_spin_splitting_coefficient_α_eV_Å": 0}, "ground_state": {"method": "r²SCAN+rVV10", "program": "dft", "energy_above_hull_meV_per_atom": 51, "magnetic_order": "none"}, "notes_on_the_results": {"notes": ["Without the coupling, neither edge is a threefold level that lies clear of the other bands, so no split-off energy is given."]}, "run_times": {"this_property": ["r²SCAN single point, 2 runs (54 atoms): 8 s (16 k-points) and 13 s (4×4×4 k-mesh) on 16 vCPUs (AMD EPYC).", "r²SCAN single point with band energies, 2 runs (54 atoms, 16 k-points): 20 s (bands at 33 k-points) and 24 s (bands at 35 k-points) on 16 vCPUs (AMD EPYC).", "r²SCAN+SOC single point with band energies (54 atoms, 16 k-points, with a search for the band edges over many further k-points): 29 s on 16 vCPUs (AMD EPYC).", "Together these used 25 vCPU-minutes."]}}